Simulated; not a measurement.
{"formula": "BaS", "space_group": "Fm-3m", "property": "Seebeck coefficient against doping and temperature", "of": {"carriers": "electrons"}, "method": {"name": "Boltzmann equation at a constant relaxation time, on HSE06's bands with spin–orbit coupling, as our own script fitted them to its levels and r²SCAN's", "program": "The DFT code and BoltzTraP2 26.3.1"}, "notes": ["BoltzTraP2 interpolated the bands from 147 k-points that symmetry leaves distinct, and misses further points near the edges by about 1 meV.", "Each mass is that of one parabolic band with as many electrons and the same conductivity or Seebeck coefficient.", "While one sign of carrier conducts, the coefficient depends on how the relaxation time changes with energy, and not on its length. The second set of values has scattering in proportion to the density of states, which in doped crystals missed measurements by more, nearly always falling short, and sometimes had the wrong sign.", "The highest power factor is sought among the dopings of 10¹⁷ to 10²¹ per cm³ that give the coefficient the carriers' own sign, and leave the Fermi level within 0.5 eV of the gap.", "Doping only moves the Fermi level in the static crystal's bands, which is crude at 10²¹ per cm³. Phonon drag and polarons are left out, and whether the crystal can be so doped or so heated isn't calculated.", "The remaining notes are on the crystal's structure and ground state.", "The gap in r²SCAN+rVV10 is typically 20 to 30% too narrow, by our tests."], "caution": "Some of these results are doubtful; see the notes after them.", "values": {"net_doping_per_cm3": [1e+18, 1e+19, 1e+20, 1e+21], "seebeck_coefficient_microvolt_per_K": {"300 K": [-500, -304, -128, -32], "600 K": [-590, -393, -203, -63], "900 K": [-643, -445, -252, -92]}, "seebeck_coefficient_with_scattering_by_density_of_states_microvolt_per_K": {"300 K": [-450, -257, -95, -20], "600 K": [-543, -346, -162, -40], "900 K": [-596, -398, -208, -61]}, "conductivity_over_relaxation_time_1e18_per_ohm_m_s": {"300 K": [0.064, 0.64, 6.4, 60], "600 K": [0.063, 0.63, 6.3, 60], "900 K": [0.062, 0.62, 6.2, 59]}, "fermi_level_above_the_conduction_band_bottom_eV": {"300 K": [-0.08, -0.02, 0.06, 0.33], "600 K": [-0.23, -0.1, 0.04, 0.33], "900 K": [-0.39, -0.21, -0.01, 0.32]}, "conductivity_mass_in_electron_masses": {"300 K": [0.44, 0.44, 0.44, 0.47], "600 K": [0.45, 0.45, 0.45, 0.47], "900 K": [0.45, 0.45, 0.45, 0.47]}, "seebeck_mass_in_electron_masses": {"300 K": [1.1, 1.1, 1.1, 1.1], "600 K": [1.1, 1.1, 1.1, 1.1], "900 K": [1.1, 1.1, 1.1, 1.1]}, "highest_power_factor_over_relaxation_time_1e10_W_per_m_K2_s": {"300 K": 10, "600 K": 29, "900 K": 53}, "doping_at_that_power_factor_per_cm3": {"300 K": 1e+20, "600 K": 3e+20, "900 K": 5e+20}, "seebeck_coefficient_at_that_power_factor_microvolt_per_K": {"300 K": -131, "600 K": -132, "900 K": -132}, "gap_of_these_bands_eV": 3.06}, "structure": {"cell": {"a": 6.392}, "sites": [["Ba", "4a", 0, 0, 0], ["S", "4b", 0.5, 0.5, 0.5]], "relaxed_in": "r²SCAN+rVV10", "starting_structure": "a measured one from the Crystallography Open Database"}, "ground_state": {"method": "r²SCAN+rVV10", "program": "dft", "energy_above_hull_meV_per_atom": 0, "magnetic_order": "none"}, "notes_on_the_results": {"notes": ["The bands are r²SCAN's, corrected by a fit to HSE06's own levels at 56 k-points. Near the edges the fit misses a point that is left out of it by about 1 meV, on average.", "The bands have a gap of 3.06 eV, against a gap of 2.51 eV in r²SCAN with spin–orbit coupling.", "Within 0.3 eV of their bottom, the conduction bands have minima at X (3 valleys). Valleys with a barrier of under 15 meV between them count as one."], "on_the_method": {"known_error": "In our only tests with gaps over 1 eV in r²SCAN, on three oxides and TiCoSb, whose gaps reach 2.2 eV, it fell short of all 14 measured coefficients, typically by a third."}}, "run_times": {"this_property": ["r²SCAN single point, 2 runs (2 atoms): 4 s (5×5×5 k-mesh) and 4 s (8×8×8 k-mesh) on 4 vCPUs (AMD EPYC).", "r²SCAN single point with band energies, 3 runs (2 atoms, 5×5×5 k-mesh): from 3 s (bands at 6 k-points) to 5 s (bands at 47 k-points) on 4 vCPUs (AMD EPYC), summing to 12 s.", "r²SCAN+SOC single point with band energies, 4 runs (2 atoms, 5×5×5 k-mesh): from 3 s (bands at 8 k-points) to 9 s (bands at 81 k-points) on 4 vCPUs (AMD EPYC), summing to 23 s.", "Gaussian-process model of a hybrid's correction to the bands, 3 runs: 1 to 2 s each on 4 vCPUs (AMD EPYC), summing to 5 s.", "HSE06+SOC single point with band energies, 2 runs (2 atoms, 4×4×4 k-mesh, light settings): 11 s (bands at 20 k-points) and 17 s (bands at 28 k-points) on 16 vCPUs (AMD EPYC).", "BoltzTraP2, band interpolation and Boltzmann transport (2 atoms, 4 bands, 147 irreducible k-points): 8 s on 4 vCPUs (AMD EPYC).", "BoltzTraP2, band interpolation and search for valleys (2 atoms, 4 bands, 147 irreducible k-points): 4 s on 4 vCPUs (AMD EPYC).", "Together these used 11 vCPU-minutes."]}}